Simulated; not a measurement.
{"formula": "CdBe2Se3", "space_group": "Fdd2", "property": "point defect", "of": {"defect": "Be vacancy", "site": ["Be", "8a", 0, 0, 0.4989]}, "method": {"name": "r²SCAN supercell at one k-point, searched from several starting structures in PBEsol, corrected for its size, and set against HSE06's band edges", "program": "VASP 6.6.1, with our DFT code for the band edges and the permittivity, and pydefect 0.10.1 for the correction", "known_error": "This sort of defect wasn't checked systematically, but donors' levels deeper than 0.1 eV were 0.4 eV from measured ones on average, and anion vacancies' 0.6 eV, and localised holes were up to 0.8 eV too deep; formation energies were 0.5 eV off for Schottky and Frenkel pairs, nearly all in halides, and a like calculation of neutral oxygen vacancies was 0.8 eV off."}, "notes": ["At a charge of 0 or above, the vacancy's holes can bond the anions around it in many ways. So further starting structures brought those anions together, or moved one towards the empty site. The most promising new structures, if any, were also relaxed in r²SCAN, and count where it finds them clearly lower. A still lower one isn't ruled out.", "The remaining notes are on the crystal's structure and ground state.", "The gap in r²SCAN is typically 20 to 30% too narrow, by our tests."], "caution": "Some of these results are doubtful; see the notes after them.", "values": {"host_band_gap_eV": 3.34, "stable_charges": [0, -1, -2], "further_charges_may_be_stable": true, "transition_levels": [{"charges": "0/-1", "above_valence_band_eV": null, "below_conduction_band_eV": null}, {"charges": "-1/-2", "above_valence_band_eV": 1.14, "below_conduction_band_eV": 2.2, "kind": "hole localised at the defect"}], "formation_energy_with_fermi_level_at_valence_band_top_eV": {"0": null, "-1": 2.16, "-2": 3.31}, "formation_energy_with_fermi_level_in_mid_gap_eV": -0.04, "growth_for_these_energies": {"favours_the_defect": "most", "chemical_potentials_from_elements_at_0_K_eV": {"Be": -1.88}, "in_equilibrium_with": ["the phases into which the crystal would decompose, in its place", "elemental Se", "solid BeSe from the Materials Project"]}, "opposite_growth": {"chemical_potentials_from_elements_at_0_K_eV": {"Be": -0.35}, "in_equilibrium_with": ["the phases into which the crystal would decompose, in its place", "elemental Cd", "solid BeSe from the Materials Project", "solid CdSe from the Materials Project"], "adds_to_formation_energy_eV": 1.53}, "unpaired_electrons": {"-1": 1, "-2": 0}, "capture_of_a_carrier": {"charge_before": -1, "captures": "electron", "zero_phonon_line_eV": 2.2, "relaxation_energy_eV": 0.46, "mean_phonon_energy_meV": 38, "huang_rhys_factor": 12.3, "classical_barrier_to_nonradiative_capture_eV": 1.62, "emission_peak_if_radiative_eV": 1.73, "emission_width_at_300_K_eV": 0.39}}, "structure": {"cell": {"a": 7.817, "b": 23.376, "c": 10.769}, "sites": [["Cd", "16b", 0.0056, 0.172, 0], ["Be", "8a", 0, 0, 0.0007], ["Be", "8a", 0, 0, 0.4989], ["Be", "16b", 0.0016, 0.1649, 0.4972], ["Se", "16b", 0.0033, 0.2635, 0.1389], ["Se", "16b", 0.0268, 0.4243, 0.6218], ["Se", "16b", 0.0283, 0.082, 0.6102]], "relaxed_in": "r²SCAN", "starting_structure": "a calculated one from the Alexandria database"}, "ground_state": {"method": "r²SCAN", "program": "our DFT code", "energy_above_hull_meV_per_atom": 52, "magnetic_order": "none"}, "notes_on_the_results": {"notes": ["Charges from +4 to −2 were calculated, in a supercell of 72 atoms whose images lie 10.8 Å apart. There, at one mean-value k-point, away from Γ, VASP relaxed 43 defect structures with PBEsol, and then, with r²SCAN, the best at each charge that the defect held. A relaxation stops, often at its first step in the second functional, once it is predicted to gain under 4 meV more in the first or 8 meV in the second, and that gain is counted. One that runs out of steps may have up to 50 meV left. The size correction (after Kumagai and Oba) uses a static permittivity of 8.8 to 9.3 by axis. Of three sites it is on the one that is lowest at a charge of −2, by 0.24 and 0.26 eV in PBEsol. Its other charges were started only there, and on another site its levels may differ.", "Aligned by the mean electrostatic potential, HSE06's valence-band top lies 0.31 eV below r²SCAN's, and its conduction-band bottom 0.11 eV above r²SCAN's, whose gap is 2.92 eV with the supercell's settings. Unless it is said below, a deep level stays put while those edges move, so its depth changes by that edge's shift.", "The level (0/−1) isn't given: a further hole may well be held like the one before it, but this method can't show how deeply. At the level (−1/−2) the hole is localised on a single Se (one with 2 Be and 1 Cd neighbours). Its energy is taken from the orbital that it empties, in the distorted cell with that orbital filled, since r²SCAN would spread it out, and moves with the valence-band top from r²SCAN to HSE06. It isn't known whether the defect can turn positive.", "At a charge of −2, its 4 nearest Se (at first 2.27 to 2.33 Å away) move about 0.1 Å outwards. At a charge of −1 the defect has the localised hole. 61% of its orbital is on one Se, with 11% on another Se nearby. The first Se's 2 bonds to Be, of 2.20 Å, lengthen by 0.07 Å, and its bond to Cd, of 2.54 Å, lengthens by 0.07 Å. The Se moves 0.28 Å relative to those neighbours.", "These energies put the crystal 52 meV per atom above its competing phases of other formulas, so it is taken as level with them, which narrows the chemical potentials' range or fixes them.", "At a charge of −1 the defect can capture an electron from the conduction-band bottom, which frees 2.20 eV. The atoms then move, by 3.8 amu^½ Å in mass-weighted distance, and give 0.46 eV to phonons, so the emission peaks at 1.73 eV. Of that relaxation, 0.10 eV is the correction for the cell's size, mostly for the ions' polarisation beyond it. The motion and its forces are only those within the cell. By the forces that set off that motion, the phonons' mean energy is 38 meV, and so the Huang–Rhys factor is 12. That makes the band 0.31 eV wide at half its height in the cold, and 0.39 eV at 300 K. The two states' parabolas cross 1.6 eV up, which is the classical barrier to capture without light. Any error in HSE06's gap passes into these energies. Stiff modes rule the phonons' mean energy, so the Huang–Rhys factor is a lower bound. In our tests in GaN, this method's emission peaks were 0.15 to 0.9 eV too low.", "These further numbers aren't settled. States at a charge of +2 and 0 aren't counted, since this method can't put a further, loosely held hole on the same footing as the trapped first one. If they are counted, then by r²SCAN's own states, at +4, +3, +2, +1, 0, −1 and −2, without the trapped one, (+2/0) lies 0.28 eV above the valence-band top, (0/−2) lies 0.84 eV above the valence-band top and the metastable (0/−1) lies 1.05 eV above the valence-band top. A carrier in a wide orbital is counted from its band edge there, and moves with it from r²SCAN to HSE06. The energy of so spread a hole depends on the cell. At its one k-point, the perfect crystal's highest filled level lies 0.14 eV below the valence-band top.", "These numbers aren't settled, and are only for information. With the Fermi level at the valence-band top, the formation energy came out at 2.07 eV or less at a charge of 0. A bound isn't a run's energy, but that of the next charge with a weakly bound carrier added.", "With the Fermi level less than 1.69 eV below the conduction-band bottom its energy is below zero, so it would form until it had pushed the Fermi level back. No growth is in equilibrium with so unstable a crystal. Its own atoms' chemical potentials are on average 0.05 eV higher than those that are used, and one element's may be many times that, which would shift the formation energies, but not the levels.", "HSE06 often makes so wide a gap too narrow, by a few tenths of an eV or, in the widest, by over 2 eV, so levels may lie further from one edge or both than is given, and one just inside the true gap may be missed. The edges' error also passes into the formation energies of charged states, and of those with a shallow or localised carrier."]}, "run_times": {"this_property": ["Our DFT code, r²SCAN single point (24 atoms, 25 k-points): 26 s on 4 vCPUs (AMD EPYC).", "Our DFT code, HSE06 single point with band energies (24 atoms, 25 k-points, bands at 2 k-points): 4.1 min on 16 vCPUs (AMD EPYC).", "Our DFT code, r²SCAN single point with band energies (24 atoms, 48 k-points, bands at 4 k-points): 36 s on 4 vCPUs (AMD EPYC).", "Our DFT code, r²SCAN DFPT Γ-point phonons, permittivity and Born charges with their ground state (24 atoms, 32 k-points, further k-points of its own for the field's response): 3.4 min on 16 vCPUs (AMD EPYC).", "pydefect, finite-size charge corrections, 47 runs: 2 to 6 s each on 4 vCPUs, summing to 2.0 min.", "Its runs, timed or not, include those on the perfect crystal, and any on an element, but not those behind its hull of competing phases."]}}